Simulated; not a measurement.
{"formula": "Sr2MgSi2O7", "space_group": "P-42_1m", "property": "relaxed structure and ground state", "method": {"name": "optB86b-vdW", "program": "VASP 6.6.1", "in_general": "The crystal is relaxed with density functional theory in VASP, a plane-wave PAW code, using optB86b-vdW, a nonlocal van der Waals functional, with spin. DFT starts from a learned potential's guess (PET-MAD or PET-OMat) where that lies near the starting structure, and from the starting structure too where the guess goes far. A few collinear magnetic orders are tried wherever a moment survives, and the relaxation keeps the starting symmetry unless such an order lowers it. All this is at 0 K, for perfectly ordered crystals, without zero-point energy, spin–orbit coupling or a Hubbard U. VASP gives the energies, forces and stresses, and our own optimiser moves the atoms and the cell, with the stress corrected for the finite cutoff."}, "structure": {"cell": {"a": 8.031, "c": 5.169}, "sites": [["Sr", "4e", 0.1651, 0.6651, 0.4923], ["Mg", "2a", 0, 0, 0], ["Si", "4e", 0.3607, 0.8607, 0.0567], ["O", "2c", 0, 0.5, 0.834], ["O", "4e", 0.3599, 0.8599, 0.744], ["O", "8f", 0.0793, 0.1889, 0.7985]], "relaxed_in": "optB86b-vdW", "starting_structure": "a measured one from the Crystallography Open Database", "before_relaxation": {"space_group": "P-42_1m", "cell": {"a": 8.011, "c": 5.164}, "sites": [["Sr", "4e", 0.1659, 0.6659, 0.4926], ["Mg", "2a", 0, 0, 0], ["Si", "4e", 0.3647, 0.8647, 0.0542], ["O", "2c", 0, 0.5, 0.842], ["O", "4e", 0.3616, 0.8616, 0.7494], ["O", "8f", 0.0788, 0.1947, 0.8111]]}}, "values": {"volume_Å3_per_atom": 13.89, "density_g_per_cm3": 3.66, "formation_energy_eV_per_atom": -3.153, "band_gap_eV": 4.6, "least_direct_gap_eV": 4.87, "magnetic_order": "none"}, "measured": ["Measured at 293 K: a = 8.011 Å and c = 5.164 Å (Endo et al., Inorganic Chemistry, 2010; COD 4317123). The relaxed volume is 0.6% larger. In the measured cell, the relaxed fractional coordinates put every atom within 0.08 Å of its measured place."], "notes_on_the_results": {"notes": ["Relaxed Sr₂MgSi₂O₇: space group P-42_1m, 24 atoms in the primitive cell, 13.89 Å³ per atom, 3.66 g/cm³", "Neighbours: Sr has 8 O at 2.55 to 2.78 Å. Mg has 4 O at 1.95 Å [MgO₄ tetrahedron, angles 107 to 115°]. Si has 4 O (1 at 1.62, 2 at 1.64 and 1 at 1.68 Å) [SiO₄ tetrahedron, angles 102 to 117°]. O1 has 2 Si at 1.68 Å (141° apart) and 2 Sr at 2.58 Å. O2 has 1 Si at 1.62 Å and 3 Sr (1 at 2.57 and 2 at 2.75 Å). O3 has 1 Si at 1.64 Å, 1 Mg at 1.95 Å and 2 Sr at 2.55 and 2.78 Å. The shortest Mg–Si distance is 3.12 Å, Sr–Si 3.16 Å, Si–Si 3.16 Å, Sr–Sr 3.75 Å and Sr–Mg 3.93 Å.", "Formation energy: −3.153 eV per atom, from fcc Sr (space group Fm-3m), hcp Mg (space group P6_3/mmc), Si (space group Fd-3m) and O₂ molecules.", "Magnetism: no moments survive from a start with parallel spins.", "Band gap (optB86b-vdW): 4.60 eV, indirect, from Z to Γ. The least direct gap is 4.87 eV, at Γ."]}, "run_times": {"this_calculation": ["VASP, optB86b-vdW single point, 2 runs (24 atoms): 96 s (16 k-points, spin-polarised, light settings) and 4.8 min (72 k-points) on 32 vCPUs (AMD EPYC).", "The learned potential PET-OMat, finite-difference Hessian to precondition DFT's relaxation (24 atoms): 11 s on 4 vCPUs (AMD EPYC).", "VASP, optB86b-vdW relaxation (24 atoms, 16 k-points, 3 steps): 5.0 min on 32 vCPUs (AMD EPYC).", "VASP, optB86b-vdW single point with band energies (24 atoms, 24 k-points, bands at 51 k-points): 6.4 min on 32 vCPUs (AMD EPYC).", "Together these used 9.5 vCPU-hours."]}}